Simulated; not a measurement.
{"formula": "Zr2FePdBi2", "space_group": "I-42d", "property": "second-order optical susceptibility", "method": {"name": "r²SCAN perturbation theory to third order, for the electrons at low frequency with the ions held", "program": "The DFT code, with our own scripts for the figures over directions", "known_error": "In our tests on CdTe, ZnGeP₂, GaAs and ZnO, whose gaps in r²SCAN are under 1.5 eV, the largest entries were 1.2, 1.2, 1.35 and 3.2 times those measured with infrared light (ZnO's by Zu et al., arXiv:2304.14532), and a smaller entry was far rougher."}, "notes": ["The response has local fields but no excitons, and keeps r²SCAN's own gap, which is about 0.8 eV on its k-mesh, though a mesh can miss the band edges.", "d is half of χ⁽²⁾, in Voigt's notation with x, y and z along a, b and c. Symmetry, and Kleinman's at low frequency, gives the entries that aren't listed, and all change sign in the inverted crystal.", "A powder's d is Kurtz and Perry's root mean square over orientations, which ignores phase matching. The largest d is a size, without its sign.", "A direction in square brackets is a lattice vector's.", "If spin–orbit coupling, which this response leaves out, makes the real gap narrower than r²SCAN's is without it, the electrons' response is probably larger, and if it closes or inverts the gap these values don't hold.", "The tests that give the known error had no compound of Bi.", "The remaining notes are on the crystal's structure and ground state.", "r²SCAN puts the magnetic metals Cr, Fe and Co too low in energy beside many of their compounds, so one that has been made can seem unstable, most of all where that element is among its competing phases."], "caution": "The crystal's structure or ground state is in some doubt; see the notes after the results.", "structure": {"cell": {"a": 6.357, "c": 12.594}, "sites": [["Zr", "8d", 0.2371, 0.25, 0.125], ["Fe", "4a", 0, 0, 0], ["Pd", "4b", 0, 0, 0.5], ["Bi", "8d", 0.7626, 0.25, 0.125]], "relaxed_in": "r²SCAN", "starting_structure": "a calculated one from the Open Quantum Materials Database"}, "values": {"powder_d_pm_per_V": 97.2, "largest_d_with_pump_and_harmonic_polarised_alike_pm_per_V": 133, "light_polarised_for_that_d": "along [221]", "d_pm_per_V": {"d14": 115}, "refractive_indices_for_light_polarised": {"across c": 4.537, "along c": 4.55}, "miller_ratio_pm_per_V": 0.013}, "ground_state": {"method": "r²SCAN", "program": "dft", "energy_above_hull_meV_per_atom": 54, "magnetic_order": "none"}, "notes_on_the_results": {"notes": ["Miller's ratio is the powder's d over the cube of the mean linear susceptibility. The run bounds its own numerical error at 0.16 pm/V in an entry of d.", "The remaining notes are on the crystal's structure and ground state.", "Spin–orbit coupling narrows the gap in r²SCAN little, if at all. In our tests on such compounds of Pb, Bi or Po, that gap was typically 20 to 30% narrower than HSE06's, which may itself be too wide."]}, "run_times": {"this_property": ["r²SCAN DFPT Raman tensors and χ⁽²⁾ with their ground state (12 atoms, 4×4×4 k-mesh, 6×6×6 k-mesh for the density and further k-points of its own for the field's response): 2.5 min on 16 vCPUs (AMD EPYC)."]}}